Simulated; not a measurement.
{"formula": "CaHg(SO4)2", "space_group": "P-3m1", "property": "effective masses", "method": {"name": "r²SCAN without spin–orbit coupling or phonons, as the bare bands' conductivity masses, averaged over each edge's carriers at 300 K", "program": "The DFT code and BoltzTraP2 26.3.1", "known_error": "In our tests against HSE06 with spin–orbit coupling, r²SCAN's mean masses were 8% off for the electrons of 12 semiconductors and 13% off for the holes of nine, which were mostly too light."}, "notes": ["A carrier's mass is the harmonic mean over directions.", "The distance to the next band is the least at one k-point, among the states within 0.1 eV of the edge.", "Spin–orbit coupling on its heavy atoms can change the masses markedly.", "The remaining notes are on the crystal's structure and ground state.", "The gap in r²SCAN is typically 20 to 30% too narrow, by our tests."], "values": {"electron_mass_mₑ": 0.84, "electron_masses_by_direction_mₑ": {"in the ab plane": 0.75, "along c": 1.1}, "electron_density_of_states_mass_mₑ": 0.81, "effective_density_of_conduction_states_at_300_K_per_cm3": 1.8e+19, "conduction_bottom_at": "Γ", "distance_to_the_next_conduction_band_eV": 3.84, "hole_mass_mₑ": 2.6, "hole_masses_by_direction_mₑ": {"in the ab plane": 2.6, "along c": 2.6}, "hole_density_of_states_mass_mₑ": 8.9, "effective_density_of_valence_states_at_300_K_per_cm3": 6.7e+20, "valence_top_at": "A", "distance_to_the_next_valence_band_eV": 0.0}, "structure": {"cell": {"a": 5.192, "c": 7.222}, "sites": [["Ca", "1a", 0, 0, 0], ["Hg", "1b", 0, 0, 0.5], ["S", "2d", "1/3", "2/3", 0.1958], ["O", "2d", "1/3", "2/3", 0.9932], ["O", "6i", 0.1769, 0.8231, 0.262]], "relaxed_in": "r²SCAN", "starting_structure": "a calculated one from the Alexandria database"}, "ground_state": {"method": "r²SCAN", "program": "dft", "energy_above_hull_meV_per_atom": 81, "magnetic_order": "none"}, "notes_on_the_results": {"notes": ["Two bands meet at the valence top, to within 5 meV."]}, "run_times": {"this_property": ["r²SCAN single point with band energies (12 atoms, 72 k-points, bands at 50 k-points): 9 s on 4 vCPUs (Intel Xeon).", "r²SCAN single point with band energies, 4 runs (12 atoms, 72 k-points): from 5 s (bands at 142 k-points) to 14 s (bands at 320 k-points) on 16 vCPUs (Intel Xeon), summing to 34 s.", "BoltzTraP2, band interpolation and Boltzmann transport (12 atoms, 7 bands, 422 irreducible k-points): 11 s on 4 vCPUs (AMD EPYC).", "Together these used 10 vCPU-minutes."]}}